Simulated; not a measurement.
{"formula": "AgCu3V4O12", "space_group": "Im-3", "property": "surface energy and work function", "of": {"face": "(1 0 0)", "terminations": ["4 O, with 4 V at 0.43 Å beneath it as cut", "AgCu3O4, with 4 O at 1.39 Å beneath it as cut"]}, "method": {"name": "r²SCAN on a slab", "program": "dft", "known_error": "In our r²SCAN tests on four faces of Fe and Ni, work functions were 0.25 to 1.0 eV too low, and Fe's mean surface energy matched measurement; other magnets' are untested."}, "notes": ["The slab was started in the crystal's magnetic order, and no other was tried at the face.", "The surface stress is rough: in our test on one face of a metal, it went from 0.8 to 1.9 N/m with the mesh and the thickness.", "The moments are sizes, for each element's outermost atoms, however deep those lie. Each is within a sphere whose radius is about 0.4 of its atom's shortest bond, so a change in that bond at the face changes the value by that alone.", "The cut breaks 7.6 Ag–O (2.60 Å), 7.6 Cu–O (1.96 Å) and 7.6 V–O (1.91 Å) bonds per nm², besides 7.6 Cu–O (2.67 Å) contacts, for the two new faces together.", "The slab's two sides differ, so its energy and stress are their means, and any pair of numbers is in the order of the terminations.", "The slab is bare and stoichiometric. A learned potential (PET-OMat) chose its cut and starting positions, from which r²SCAN relaxed it, with its middle held. A reconstruction may have been missed, and no other thickness was tried.", "The remaining notes are on the crystal's structure and ground state.", "The measured crystal that matches it was made under high pressure, and may be only metastable at normal pressure.", "r²SCAN binds monovalent Cu in oxides too weakly against divalent Cu and the metal, by about 0.1 eV for each Cu atom in our test against measurement. So it makes Cu₂O unstable against CuO and Cu, though the real one is stable.", "Without a U, r²SCAN can turn an insulating oxide or halide with moments into a metal.", "r²SCAN can give a metal moments that are too large, or that the real one lacks, and can choose the wrong order."], "values": {"mean_surface_energy_J_per_m2": 1.01, "work_function_eV": [4.8, 4.41], "mean_tensile_surface_stress_averaged_over_directions_N_per_m": -0.8, "outer_atoms_move_out_from_slab_middle_A": [{"O": 0.1}, {"Ag": 0.35, "Cu": {"least": -0.86, "greatest": 0.14}, "O": -0.04}], "moment_within_spheres_of_topmost_atoms_μB": [{"V": 0.21, "Cu": 0.32}, {"V": 0.32, "Cu": 0.44}], "their_moment_within_spheres_in_the_crystal_μB": [{"V": 0.53, "Cu": 0.48}, {"V": 0.53, "Cu": 0.48}]}, "structure": {"cell": {"a": 7.252}, "sites": [["Ag", "2a", 0, 0, 0], ["Cu", "6b", 0, 0.5, 0.5], ["V", "8c", 0.25, 0.25, 0.25], ["O", "24g", 0, 0.1875, 0.3053]], "relaxed_in": "r²SCAN", "starting_structure": "a measured one from the Crystallography Open Database", "slab": {"atoms": 60, "thickness_A": 10.9, "surface_cell": {"a": 7.25, "b": 7.25, "gamma": 90.0}}}, "ground_state": {"method": "r²SCAN", "program": "dft", "energy_above_hull_meV_per_atom": 63, "magnetic_order": "ferrimagnetic"}, "notes_on_the_results": {"notes": ["Relaxing forms new Cu–O bonds of 2.00 Å in place of severed ones.", "Another cut of this face gives 0.98 J/m²."]}, "run_times": {"this_property": ["The learned potential PET-OMat, first guess at the structure, which DFT may not use (20 atoms): 7 s on 4 vCPUs (AMD EPYC).", "The learned potential PET-OMat, screening and relaxations of candidate slabs, 4 runs: from 2.9 min (at most 96 atoms, 1 face) to 5.0 min (at most 140 atoms, 5 faces) on 16 vCPUs, summing to 16 min.", "r²SCAN relaxation in a fixed cell, 5 runs (spin-polarised, cell with vacuum): from 1.9 min (60 atoms, 25 k-points, 12 steps) to 13 min (80 atoms, 24 k-points, 10 steps) on 16 vCPUs, summing to 37 min.", "r²SCAN single point, 3 runs (spin-polarised): from 7 s (20 atoms, 1,053 k-points) to 18 s (80 atoms, 54 k-points, cell with vacuum) on one H100 GPU, summing to 35 s.", "r²SCAN single point, 6 runs (spin-polarised): from 2.6 min (20 atoms, 1,152 k-points) to 16 min (80 atoms, 45 k-points, cell with vacuum) on 16 vCPUs, summing to 38 min.", "Together these used 24 vCPU-hours and 35 s of an H100.", "These runs were for 5 cuts of its faces together."]}}